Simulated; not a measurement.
{"material": "monolayer ZrS₂ on Re(0001)", "family": "contacts to monolayer semiconductors", "design": {"channel": "ZrS2", "contact": "Re", "face": null}, "system": "monolayer ZrS₂ on Re(0001)", "channel": "ZrS₂", "contact": "Re", "contact_structure": "hcp", "contact_face": "(0001)", "method": "One unstrained sheet on a slab of the contact, relaxed in r²SCAN+rVV10 by our DFT code, with 0.1 eV of Gaussian smearing, from a structure that the learned potential PET-MAD had chosen and relaxed. The Fermi level and the electrostatic potential are from r²SCAN+rVV10 single points in our DFT code. The work of separation is from r²SCAN+rVV10 single points on the whole and its two parts, in our DFT code. The free sheet's HSE06 band edges, from our DFT code, with corrections for spin–orbit coupling and the k-mesh from r²SCAN+rVV10 in VASP 6.6.1 (our patched build), are placed by the electrostatic potential at the sheet's innermost atoms. The values are the cells' weighted mean. The sheet can shift the work function even of this contact's underside, so that is taken from a single point on each bare slab, with the contact's atoms left in place, in r²SCAN+rVV10 in our DFT code. The change in the vacuum level is counted from that bare underside too, so it includes any change that the sheet makes by moving the contact's top atoms.", "check_against_measurements": {"summary": "Against published spectra of 18 monolayers on clean conductors (such as those of Bruix et al.), hole barriers were 0.20 eV off (root mean square, and 0.64 at worst), and the change from one channel to another 0.13 eV off, while three monolayer transistors' electron barriers (Xing et al. and Liu et al.) were 0.16 to 0.63 eV under the calculated ones. The change from one contact to another is much less sure: in those spectra it was 0.23 eV off, no better than predicting no change (0.20), and in devices, mostly of thicker flakes that were calculated as one sheet, it was 0.34 eV off against 0.42, a gain that rests on one laboratory's series, with only 5 of 14 large calculated changes measured at half their size or more. One more measured contact gave no result, as its relaxation didn't settle. A later comparison, with one spectrum each of MoSSe, WSSe, PtTe₂, phosphorene, arsenene and PbI₂ (such as that of Sakano et al.), was worse: their hole barriers were 0.38 eV off (0.73 for phosphorene), and a change of channel 0.41 eV, against 0.73 for predicting none. Beyond those, only the dichalcogenides of Mo and W, PtSe₂, InSe and GaSe were compared. The other properties, the metallic compounds and most of the other contacts weren't.", "properties": {"electron barrier": {"bar": "missed, with an error of 0.23 eV in a change of contact in spectra, against 0.20 for predicting no change, though it met the bar in devices and, over all the spectra, for a change of channel", "least_change_taken_as_resolved": "0.45 eV"}, "hole barrier": {"bar": "missed, with an error of 0.23 eV in a change of contact in spectra, against 0.20 for predicting no change, though it met the bar in devices and, over all the spectra, for a change of channel", "least_change_taken_as_resolved": "0.45 eV"}}, "failed": {"a barrier's change between two contacts, against spectra": "an error in a change of 0.23 eV, against a bar of 0.40 and 0.20 for predicting no change, though it beat that against devices"}}, "limits": "This is an ideal, clean and static contact to an undoped sheet, unlike a metal that is evaporated straight onto one. The free sheet's edges are moved rigidly, which leaves out the contact's screening of the gap and the mixing of their states. Barriers read from transistors can be far lower. Only pure Fe, Co and Ni have spin, and no charge density wave is looked for, though a contact's free top layer can relax into one. A thin slab's work function and the change in its vacuum level swing with its thickness, and the sheet can settle differently on each slab. Here the two slabs' changes are 0.03 eV apart (0.5% of the work function).", "caution": "Some of these results are doubtful; see the notes after them.", "definitions": "The electron barrier is the sheet's conduction edge less the Fermi level, and the hole barrier the Fermi level less its valence edge. The spacing is between the two facing planes of atoms. The work of separation parts the two without letting either relax.", "free_sheet": {"structure": "1T", "lattice_A": [3.678, 3.678], "ionisation_energy_eV": 7.059, "electron_affinity_eV": 5.073}, "values": {"electron_barrier_eV": 0.429, "hole_barrier_eV": 1.557, "work_function_of_slab_underside_eV": 5.095, "vacuum_level_change_on_adding_sheet_eV": 0.177, "rigid_work_of_separation_J_per_m2": 1.684, "spacing_between_outer_planes_A": 2.163}, "cells": [{"contact_thickness": "4 planes", "contact_strains": [0.0105, 0.0105], "area_A2": 46.86, "weight": 0.5, "values": {"electron_barrier_eV": 0.442, "hole_barrier_eV": 1.544, "work_function_of_slab_underside_eV": 5.124, "vacuum_level_change_on_adding_sheet_eV": 0.165, "rigid_work_of_separation_J_per_m2": 1.746, "spacing_between_outer_planes_A": 2.156}, "largest_force_eV_per_A": 0.034, "structure_from_learned_potential": {"cell_A": [[7.356, 0.0, 0.0], [-3.678, 6.371, 0.0], [0.0, 0.0, 25.677]], "symbols": ["Zr", "S", "S", "Zr", "S", "S", "Zr", "S", "S", "Zr", "S", "S", "Re", "Re", "Re", "Re", "Re", "Re", "Re", "Re", "Re", "Re", "Re", "Re", "Re", "Re", "Re", "Re", "Re", "Re", "Re", "Re", "Re", "Re", "Re", "Re", "Re", "Re", "Re", "Re"], "positions_A": [[1.261, 2.598, 17.206], [1.275, 4.754, 18.57], [3.157, 3.638, 15.839], [-0.529, 5.762, 17.028], [-0.558, 7.827, 18.571], [1.378, 6.835, 15.562], [4.999, 2.521, 17.218], [5.055, 4.704, 18.573], [6.802, 3.575, 15.558], [3.194, 5.794, 17.213], [3.155, 7.886, 18.677], [4.948, 6.876, 15.559], [0.018, 0.003, 13.496], [2.589, 0.903, 13.476], [0.511, 2.74, 13.498], [-1.553, 4.517, 13.475], [5.252, 1.8, 13.497], [3.154, 3.638, 13.481], [1.068, 5.495, 13.477], [-0.525, 1.517, 11.391], [2.102, 2.427, 11.391], [0.0, 4.247, 11.391], [-2.102, 6.067, 11.391], [4.729, 3.337, 11.391], [2.627, 5.157, 11.391], [4.204, 0.607, 11.391], [0.0, 0.0, 9.086], [2.627, 0.91, 9.086], [0.525, 2.73, 9.086], [-1.576, 4.55, 9.086], [5.254, 1.82, 9.086], [3.153, 3.64, 9.086], [1.051, 5.461, 9.086], [-0.525, 1.517, 7.0], [2.102, 2.427, 7.0], [0.0, 4.247, 7.0], [-2.102, 6.067, 7.0], [4.729, 3.337, 7.0], [2.627, 5.157, 7.0], [4.204, 0.607, 7.0]]}, "structure_after_dft": {"cell_A": [[7.356, 0.0, 0.0], [-3.678, 6.371, 0.0], [0.0, 0.0, 25.677]], "symbols": ["Zr", "S", "S", "Zr", "S", "S", "Zr", "S", "S", "Zr", "S", "S", "Re", "Re", "Re", "Re", "Re", "Re", "Re", "Re", "Re", "Re", "Re", "Re", "Re", "Re", "Re", "Re", "Re", "Re", "Re", "Re", "Re", "Re", "Re", "Re", "Re", "Re", "Re", "Re"], "positions_A": [[1.283, 2.616, 17.244], [1.222, 4.793, 18.49], [3.156, 3.635, 15.847], [-0.525, 5.76, 16.741], [-0.563, 7.757, 18.492], [1.465, 6.875, 15.578], [4.972, 2.527, 17.25], [5.119, 4.731, 18.492], [6.797, 3.479, 15.578], [3.203, 5.766, 17.243], [3.155, 7.883, 18.685], [4.872, 6.929, 15.578], [0.014, -0.013, 13.491], [2.586, 0.888, 13.497], [0.53, 2.748, 13.491], [-1.536, 4.526, 13.498], [5.236, 1.814, 13.491], [3.153, 3.64, 13.462], [1.052, 5.508, 13.498], [-0.525, 1.517, 11.412], [2.102, 2.427, 11.412], [0.0, 4.247, 11.412], [-2.102, 6.067, 11.412], [4.729, 3.337, 11.412], [2.627, 5.157, 11.412], [4.204, 0.607, 11.412], [0.0, 0.0, 9.085], [2.627, 0.91, 9.085], [0.525, 2.73, 9.085], [-1.576, 4.55, 9.085], [5.254, 1.82, 9.085], [3.153, 3.64, 9.085], [1.051, 5.461, 9.085], [-0.525, 1.517, 7.02], [2.102, 2.427, 7.02], [0.0, 4.247, 7.02], [-2.102, 6.067, 7.02], [4.729, 3.337, 7.02], [2.627, 5.157, 7.02], [4.204, 0.607, 7.02]]}}, {"contact_thickness": "5 planes", "contact_strains": [0.0105, 0.0105], "area_A2": 46.86, "weight": 0.5, "values": {"electron_barrier_eV": 0.415, "hole_barrier_eV": 1.571, "work_function_of_slab_underside_eV": 5.067, "vacuum_level_change_on_adding_sheet_eV": 0.19, "rigid_work_of_separation_J_per_m2": 1.623, "spacing_between_outer_planes_A": 2.17}, "largest_force_eV_per_A": 0.016, "structure_from_learned_potential": {"cell_A": [[7.356, 0.0, 0.0], [-3.678, 6.371, 0.0], [0.0, 0.0, 27.907]], "symbols": ["Zr", "S", "S", "Zr", "S", "S", "Zr", "S", "S", "Zr", "S", "S", "Re", "Re", "Re", "Re", "Re", "Re", "Re", "Re", "Re", "Re", "Re", "Re", "Re", "Re", "Re", "Re", "Re", "Re", "Re", "Re", "Re", "Re", "Re", "Re", "Re", "Re", "Re", "Re", "Re", "Re", "Re", "Re", "Re", "Re", "Re"], "positions_A": [[1.261, 2.602, 19.436], [1.279, 4.757, 20.804], [3.158, 3.641, 18.068], [-0.525, 5.766, 19.267], [-0.557, 7.834, 20.805], [1.378, 6.836, 17.793], [5.001, 2.524, 19.448], [5.056, 4.706, 20.805], [6.807, 3.583, 17.791], [3.196, 5.797, 19.443], [3.156, 7.888, 20.907], [4.951, 6.876, 17.791], [0.019, 0.004, 15.724], [2.588, 0.904, 15.701], [0.51, 2.741, 15.726], [-1.554, 4.516, 15.7], [5.251, 1.799, 15.723], [3.153, 3.638, 15.708], [1.068, 5.495, 15.702], [-0.525, 1.517, 13.611], [2.102, 2.427, 13.611], [0.0, 4.247, 13.611], [-2.102, 6.067, 13.611], [4.729, 3.337, 13.611], [2.627, 5.157, 13.611], [4.204, 0.607, 13.611], [0.0, 0.0, 11.353], [2.627, 0.91, 11.353], [0.525, 2.73, 11.353], [-1.576, 4.55, 11.353], [5.254, 1.82, 11.353], [3.153, 3.64, 11.353], [1.051, 5.461, 11.353], [-0.525, 1.517, 9.097], [2.102, 2.427, 9.097], [0.0, 4.247, 9.097], [-2.102, 6.067, 9.097], [4.729, 3.337, 9.097], [2.627, 5.157, 9.097], [4.204, 0.607, 9.097], [0.0, 0.0, 7.0], [2.627, 0.91, 7.0], [0.525, 2.73, 7.0], [-1.576, 4.55, 7.0], [5.254, 1.82, 7.0], [3.153, 3.64, 7.0], [1.051, 5.461, 7.0]]}, "structure_after_dft": {"cell_A": [[7.356, 0.0, 0.0], [-3.678, 6.371, 0.0], [0.0, 0.0, 27.907]], "symbols": ["Zr", "S", "S", "Zr", "S", "S", "Zr", "S", "S", "Zr", "S", "S", "Re", "Re", "Re", "Re", "Re", "Re", "Re", "Re", "Re", "Re", "Re", "Re", "Re", "Re", "Re", "Re", "Re", "Re", "Re", "Re", "Re", "Re", "Re", "Re", "Re", "Re", "Re", "Re", "Re", "Re", "Re", "Re", "Re", "Re", "Re"], "positions_A": [[1.279, 2.623, 19.484], [1.231, 4.796, 20.737], [3.152, 3.638, 18.076], [-0.525, 5.762, 19.01], [-0.567, 7.768, 20.737], [1.455, 6.87, 17.819], [4.969, 2.525, 19.483], [5.115, 4.724, 20.736], [6.799, 3.495, 17.819], [3.209, 5.769, 19.482], [3.152, 7.886, 20.918], [4.882, 6.925, 17.82], [0.02, -0.011, 15.718], [2.575, 0.887, 15.714], [0.524, 2.753, 15.718], [-1.53, 4.517, 15.715], [5.235, 1.808, 15.717], [3.153, 3.64, 15.696], [1.056, 5.517, 15.715], [-0.525, 1.517, 13.611], [2.102, 2.427, 13.611], [0.0, 4.247, 13.611], [-2.102, 6.067, 13.611], [4.729, 3.337, 13.611], [2.627, 5.157, 13.611], [4.204, 0.607, 13.611], [0.0, 0.0, 11.362], [2.627, 0.91, 11.362], [0.525, 2.73, 11.362], [-1.576, 4.55, 11.362], [5.254, 1.82, 11.362], [3.153, 3.64, 11.362], [1.051, 5.461, 11.362], [-0.525, 1.517, 9.121], [2.102, 2.427, 9.121], [0.0, 4.247, 9.121], [-2.102, 6.067, 9.121], [4.729, 3.337, 9.121], [2.627, 5.157, 9.121], [4.204, 0.607, 9.121], [0.0, 0.0, 7.026], [2.627, 0.91, 7.026], [0.525, 2.73, 7.026], [-1.576, 4.55, 7.026], [5.254, 1.82, 7.026], [3.153, 3.64, 7.026], [1.051, 5.461, 7.026]]}}], "notes_on_the_results": {"notes": ["the sheet is chemically bound, by over 1 J/m², so mixed states may lie in its gap, and the barriers only say where the free sheet's edges would lie"]}, "run_times": ["starting structure from the learned potential PET-MAD, 2 runs (40 to 47 atoms): 39 to 48 s each on 16 vCPUs (AMD EPYC, Intel Xeon).", "r²SCAN+rVV10 relaxation in our DFT code, 2 runs (40 to 47 atoms): 202 to 217 s each on 16 vCPUs (AMD EPYC, Intel Xeon).", "r²SCAN+rVV10 single point in our DFT code, 2 runs (40 to 47 atoms): 102 to 157 s each on 16 vCPUs (AMD EPYC).", "r²SCAN+rVV10 single points on the whole and its two parts in our DFT code, 2 runs (40 to 47 atoms): 113 to 116 s each on 16 vCPUs (AMD EPYC, Intel Xeon).", "single point in r²SCAN+rVV10, in our DFT code, 2 runs (28 to 35 atoms): 77 to 110 s each on 8 vCPUs (AMD EPYC, Intel Xeon)."]}